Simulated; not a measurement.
{"formula": "Ba2MoO5", "space_group": "I4mm", "property": "phonon spectrum", "method": {"name": "harmonic phonons by finite displacements in r²SCAN", "program": "Our DFT code for the forces and phonopy 4.13 for the interpolation, with our own scripts for the force constants and sums", "known_error": "In our tests of r²SCAN, 11 of 136 crystals with a measured structure had an imaginary mode, and in 7 crystals whose lowest mode was at 20i to 73i cm⁻¹, VASP's lay within 9 cm⁻¹ of it."}, "notes": ["The LO–TO splitting is from Born charges and ε∞ found by perturbation theory in our DFT code with r²SCAN.", "The optical frequencies at Γ are without the shift of the longitudinal modes.", "The zone's boundary is listed only where a wave doubles the cell.", "A negative frequency is an imaginary one.", "Wavevectors q are in the reciprocal axes of the conventional cell.", "The remaining notes are on the crystal's structure and ground state.", "In a wide-gap oxide of Ti, V, Nb, Ta, Mo or W, the gap in r²SCAN is typically 0 to 15% below the measured edge of absorption, by our tests."], "caution": "Some of these results are doubtful; see the notes after them.", "structure": {"cell": {"a": 6.161, "c": 7.734}, "sites": [["Ba", "4b", 0, 0.5, 0], ["Mo", "2a", 0, 0, 0.254], ["O", "2a", 0, 0, 0.4802], ["O", "8c", 0.2087, 0.2087, 0.1916]], "relaxed_in": "r²SCAN", "starting_structure": "a calculated one from the Alexandria database"}, "values": {"has_imaginary_modes": null, "highest_frequency_cm-1": 914, "optical_frequencies_at_gamma_cm-1": [55, 55, 90, 97, 97, 119, 128, 145, 145, 170, 332, 332, 345, 366, 366, 499, 576, 630, 630, 748, 895], "highest_longitudinal_frequency_at_gamma_cm-1": 914, "frequencies_at_zone_boundary_cm-1": {"q = (1/2, 0, 1/2)": [31, 39, 56, 64, 91, 101, 103, 129, 132, 141, 153, 159, 192, 323, 348, 353, 370, 419, 507, 587, 618, 666, 769, 902], "q = (0, 0, 1)": [34, 34, 69, 73, 73, 103, 118, 118, 140, 151, 151, 174, 189, 315, 315, 378, 378, 393, 528, 574, 633, 633, 781, 909], "q = (1/2, 1/2, 0)": [42, 42, 64, 64, 76, 88, 123, 128, 132, 152, 152, 180, 199, 314, 346, 364, 385, 436, 489, 601, 631, 682, 760, 896]}, "dispersion_cm-1": {"(ζ, 0, 0)": {"ζ = 0": [0, 0, 0, 55, 78, 90, 97, 99, 119, 128, 145, 170, 174, 332, 334, 345, 366, 433, 499, 576, 630, 724, 748, 895], "ζ = 1/4*": [-30, 29, 62, 69, 72, 88, 98, 113, 125, 134, 148, 168, 181, 329, 340, 345, 367, 430, 501, 583, 625, 711, 757, 896], "ζ = 1/3*": [-33, 38, 68, 71, 76, 91, 96, 120, 129, 141, 151, 164, 186, 327, 341, 349, 368, 428, 503, 586, 622, 703, 761, 897], "ζ = 1/2*": [-28, 54, 61, 68, 86, 90, 106, 128, 141, 144, 156, 162, 194, 323, 338, 362, 370, 418, 508, 587, 621, 683, 769, 900], "ζ = 3/4*": [27, 50, 65, 67, 78, 94, 118, 125, 136, 152, 155, 171, 193, 317, 326, 375, 383, 393, 521, 579, 629, 650, 778, 906], "ζ = 1": [34, 34, 69, 73, 73, 103, 118, 118, 140, 151, 151, 174, 189, 315, 315, 378, 378, 393, 528, 574, 633, 633, 781, 909]}, "(ζ, ζ, 0)": {"ζ = 0": [0, 0, 0, 55, 78, 90, 97, 99, 119, 128, 145, 170, 174, 332, 334, 345, 366, 433, 499, 576, 630, 724, 748, 895], "ζ = 1/8*": [21, 25, 28, 54, 80, 93, 94, 110, 124, 128, 143, 174, 176, 331, 338, 344, 367, 434, 498, 581, 631, 714, 752, 896], "ζ = 1/4*": [39, 41, 50, 51, 80, 87, 105, 125, 133, 135, 141, 175, 187, 325, 344, 350, 372, 435, 494, 591, 631, 696, 758, 896], "ζ = 3/8*": [41, 47, 53, 65, 76, 86, 116, 129, 133, 148, 149, 177, 196, 317, 345, 361, 380, 436, 491, 599, 631, 684, 760, 897], "ζ = 1/2": [42, 42, 64, 64, 76, 88, 123, 128, 132, 152, 152, 180, 199, 314, 346, 364, 385, 436, 489, 601, 631, 682, 760, 896]}, "(0, 0, ζ)": {"ζ = 0": [0, 0, 0, 55, 55, 90, 97, 97, 119, 145, 145, 170, 190, 332, 332, 366, 366, 366, 499, 576, 630, 630, 774, 914], "ζ = 1/4*": [-8, -8, 39, 60, 60, 99, 100, 100, 113, 143, 143, 172, 186, 330, 330, 367, 367, 372, 503, 575, 630, 630, 774, 912], "ζ = 1/2*": [14, 14, 68, 68, 73, 97, 108, 108, 117, 141, 141, 178, 179, 325, 325, 371, 371, 383, 513, 573, 630, 630, 776, 909], "ζ = 3/4*": [30, 30, 72, 72, 78, 96, 116, 116, 134, 146, 146, 175, 185, 318, 318, 375, 375, 391, 524, 574, 632, 632, 779, 908], "ζ = 1": [34, 34, 69, 73, 73, 103, 118, 118, 140, 151, 151, 174, 189, 315, 315, 378, 378, 393, 528, 574, 633, 633, 781, 909]}}, "density_of_states": {"bin_width_cm-1": 50, "percent_of_modes": [7, 18, 18, 11, 0, 0, 9, 8, 4, 1, 3, 4, 5, 3, 0, 4, 0, 2, 2], "percent_imaginary": 0.6}, "mean_frequency_cm-1": null, "zero_point_energy_meV_per_atom": null, "vibrational_entropy_J_per_K_mol_atoms": null, "isochoric_heat_capacity_J_per_K_mol_atoms": null}, "ground_state": {"method": "r²SCAN", "program": "our DFT code", "energy_above_hull_meV_per_atom": 96, "magnetic_order": "none"}, "notes_on_the_results": {"notes": ["The force constants are from frozen waves at 4 distinct wavevectors, on a superlattice that is at least 11 Å across. One more wave was calculated, where the interpolation was imaginary. One further wave was calculated apart, and the interpolation doesn't use it.", "It isn't settled whether any mode is imaginary. The lowest calculated mode is 6i cm⁻¹ at q = (2/5, 0, 0). That mode's stiffness is within the calculation's noise of zero. It has 66% of its kinetic energy on Ba and 25% on O, and moves the atoms mostly perpendicular to c.", "The sums over the modes don't count as values, since they need every mode to be real, which is in doubt. With every imaginary mode, which is 0.6% of all, taken as a real one of the same size, the sums over the zone give a mean frequency of 302 cm⁻¹, a zero-point energy of 56.2 meV per atom, and at 298 K an entropy of 28.6 and a heat capacity of 20.0 J/(K·mol of atoms). The lowest gap in the spectrum runs from 199 to 314 cm⁻¹.", "The dispersion's lines are in the reciprocal axes of the conventional cell, and run from Γ up to the wave that doubles the primitive cell. A point with * is interpolated, which is least sure for the lowest branches, and can make a real mode imaginary. At ζ = 0 the longitudinal modes have their shift for that direction. A mode with * that lies below the lowest calculated one may be the interpolation's own error. Here the interpolation may well make the lowest modes too soft.", "The remaining notes are on the crystal's structure and ground state.", "The crystal lies 96 meV per atom above another structure of this formula, one built by analogy with a form of Ba₂IrO₅, in space group Pna2_1."]}, "run_times": {"this_property": ["Our DFT code, r²SCAN single point, 40 runs: from 8 s (8 atoms, 128 k-points) to 31 s (16 atoms, 64 k-points) on 4 vCPUs (AMD EPYC), summing to 15 min.", "Our DFT code, r²SCAN single point, 21 runs: from 18 s (48 atoms, 21 k-points) to 27 s (40 atoms, 25 k-points) on 16 vCPUs (AMD EPYC), summing to 7.7 min.", "Our DFT code, r²SCAN DFPT permittivity and Born charges with their ground state (8 atoms, 75 k-points, further k-points of its own for the field's response): 13 s on 4 vCPUs (AMD EPYC).", "phonopy, phonon spectrum and thermal properties from given force constants (8 atoms): 3 s on 4 vCPUs (AMD EPYC).", "phonopy, phonon density of states from given force constants (8 atoms): 2 s on 4 vCPUs (AMD EPYC).", "phonopy, phonon dispersion from given force constants (8 atoms): 1 s on 4 vCPUs (AMD EPYC).", "Together these used 3.0 vCPU-hours."]}}